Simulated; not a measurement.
{"formula": "CeZnIn", "space_group": "P6_3/mmc", "property": "a calculation that gave no result", "of": {"calculation": "a slab", "settings": {"faces": 3, "most_electrons": 2100, "hybrid_electrons": 1200, "states": true, "thickness": 12, "hybrid": false}, "face": "(0 0 0 1)", "cut": "2 of 2"}, "method": {"name": "a slab, for the crystal as relaxed in r²SCAN", "program": "dft"}, "notes": ["The remaining notes are on the crystal's structure and ground state.", "A real form can lie above another if it is made at high pressure or temperature. DFT can also misrank two forms, as r²SCAN puts rutile above anatase, and hcp Co above bcc.", "r²SCAN leaves the 4f electron of trivalent Ce at the Fermi level, which can make an insulator a metal. A partly filled 4f shell has several states in r²SCAN, and a calculation can end in one that is up to 0.1 eV per atom above the lowest.", "r²SCAN can give a metal moments that are too large, or that the real one lacks, and can choose the wrong order."], "caution": "Some of these results are doubtful; see the notes after them.", "structure": {"cell": {"a": 4.74, "c": 7.672}, "sites": [["Ce", "2a", 0, 0, 0], ["Zn", "2c", "1/3", "2/3", 0.25], ["In", "2d", "1/3", "2/3", 0.75]], "relaxed_in": "r²SCAN", "starting_structure": "a calculated one from the Materials Project"}, "ground_state": {"method": "r²SCAN", "program": "dft", "energy_above_hull_meV_per_atom": 37, "magnetic_order": "antiferromagnetic"}, "notes_on_the_results": {"notes": ["Those differ slightly, which adds to the error of any difference between the runs, and can by itself fail a check.", "The slab of (0 0 0 1) gave no values. A run needed more time or memory than it was given.", "The remaining notes are on the crystal's structure and ground state.", "The crystal lies 37 meV per atom above another structure of this formula, one from OQMD in space group P6_3mc."]}, "run_times": {"this_calculation": ["The learned potential PET-OMat, first guess at the structure, which DFT may not use (12 atoms): 8 s on 4 vCPUs (Intel Xeon).", "The learned potential PET-OMat, screening and relaxations of candidate slabs, 3 runs (at most 96 atoms): from 66 s (1 face) to 5.5 min (13 faces) on 16 vCPUs (AMD EPYC), summing to 7.8 min.", "r²SCAN relaxation in a fixed cell, with its SCF unconverged, 6 runs (spin-polarised, cell with vacuum): from 12 min (24 atoms, 40 k-points) to 1.9 h (48 atoms, 24 k-points) on 16 vCPUs (AMD EPYC), summing to 4.4 h.", "r²SCAN relaxation in a fixed cell, 4 runs (24 atoms, spin-polarised, cell with vacuum): from 45 min (40 k-points, 4 steps) to 99 min (40 k-points, 7 steps) on 32 vCPUs (AMD EPYC), summing to 4.5 h.", "r²SCAN single point, with its SCF unconverged, 4 runs (24 atoms, spin-polarised, cell with vacuum): from 32 min (60 k-points) to 56 min (96 k-points) on 16 vCPUs (AMD EPYC), summing to 2.8 h.", "r²SCAN single point, 4 runs (24 atoms, spin-polarised, cell with vacuum): from 41 min (96 k-points) to 2.3 h (84 k-points) on 32 vCPUs, summing to 5.5 h.", "r²SCAN single point, 3 runs (12 atoms, spin-polarised): from 37 s (756 k-points) to 62 s (720 k-points) on 16 vCPUs (AMD EPYC), summing to 2.4 min.", "r²SCAN relaxation in a fixed cell, out of memory (48 atoms, 24 k-points, spin-polarised, cell with vacuum): 3 s on 32 vCPUs (AMD EPYC).", "Together these used 438 vCPU-hours."]}}